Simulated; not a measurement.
{"film": "amorphous In–Ga–Zn oxide (In:Ga:Zn = 1:2:1)", "defect": "one N in place of an O", "series": "N atoms in place of O in amorphous In–Ga–Zn oxide (In:Ga:Zn = 1:2:1), from site to site", "method": "Plane-wave PAW DFT in our DFT code, at the one k-point (¼, ¼, ¼) and at the film's own fixed lattice. r²SCAN found the structures, with the middle of a smooth cutoff at 330 eV in the searches and then at 540 eV. HSE06, DD-PBE0 and HISS are single points at those structures, at 510 eV. DD-PBE0 has 1/ε∞ = 0.287 of exact exchange, by the film's calculated ε∞, and HISS is a double range-separated hybrid. An even number of electrons was relaxed without spin, and then tested for a lower magnetic state in r²SCAN, but not in the hybrids. \"HSE06, relaxed\" is no single point, but has each structure converged again in HSE06. At each charge DFT relaxed starting structures about the site. Where a first round of those gave a form of the wanted sort, with an even number of electrons, a learned potential proposed more. The lowest form of that sort was taken, which needn't be the lowest in the cell. Where hops were searched, it then settled, step by step, into any lower minimum that it reaches with its charge kept, either over less than 0.2 eV or, if that minimum is no hop away, by a way no higher than its lowest hop. The film wasn't annealed about it. At −1 it's the ion N³⁻ at the chosen O's site, or within 2.5 Å of it. At 0 that N has one hole, and at +1 it's bonded to a neighbouring O, wherever the two then lie. A lone N with two holes, or one that is bonded to several O, wasn't searched. A single hole counts as trapped if two atoms have at least 0.45 of its spin in r²SCAN, by Hirshfeld's moments. r²SCAN tends to spread a hole, and to distort the film too little about it. It may find none where a hybrid would, and the hybrids' single points may bind one too weakly. That, or a missed form, would make the correlation energy U too low. A formation energy has the Fermi level at the same method's conduction edge, counts N from ½N₂ and O from ½O₂ at rest, and has Kumagai and Oba's correction for a charge's images. A level (q/q′) is the Fermi level at which those charges' lowest forms tie. Unless they say otherwise, levels are counted from the same method's conduction edge in the perfect cell, with its atoms at rest, so a positive one is in the band. The valence edge is that cell's highest filled level, and a level under it means that the holes would rather be in the band. Two charges' forms may lie at different places, and what is calculated from both then includes the energy of that move. The edges are from a 2×2×2 mesh through Γ. Electrons that spread over more than a quarter of the atoms are the band's, and give no value. Atoms' charges and spins, lengths and harmonic wavenumbers are r²SCAN's, the last with all but the defect's own atoms held. A free energy adds the ideal gases, those atoms' modes and an O₂'s spin states, less the chosen O's three modes for each O of the film that those atoms include or replace, and no other change in the film's vibrations or edges. To see whether the glass itself had relaxed, each of r²SCAN's forms was undone and relaxed, which can miss a gain. A form one hop away wasn't, and may include one. It's the end of a hop that was recorded, and others may end lower. In, Ga and Zn count as bonded to O, F or N within 2.65, 2.35 and 2.5 Å, and to Cl within 0.35 more. Two anions are bonded within 2.1 Å, or 2.3 with Cl. A metal's count of O leaves out an added O₂. Its bond to O is broken or made if it passes that length by 0.15 Å on both sides. Coordinates are in Å from the middle of the defect's anions, or from the O that has most of a lone hole, as are a form's distances to the chosen site and to other forms. The film's change leaves out any atom that is added or taken out, with its bonds.", "film's_making": "The film is modelled by 8 cubic, periodic and stoichiometric cells of 171 atoms, with no surface and no hydrogen of their own. A learned potential cooled each from a melt, at 10 K/ps from 1,900 to 700 K, at no pressure. r²SCAN relaxed the cells to zero pressure, though a cube keeps a shear stress of about 1 GPa, and aged them: it put a vacancy (neutral, and +2) or a proton at each O, or a hydride beside each metal atom, relaxed, undid that and relaxed again, and kept any form that was over 0.04 eV lower with no O–O or metal–metal bond. A wider search can still find lower ones. A sputtered or ALD film isn't made so, and its structure may differ.", "known_errors": "At 30 sites of ten such defects in three compositions, r²SCAN's search was repeated with up to twice the starts and other random shakes. Of their 55 forms, 51 kept their energy within 0.05 eV. The other four differed by 0.3 to 0.5 eV (20 to 35% of r²SCAN's mean gap), two each way, so a search can miss a lower form. In cells four times as large, relaxed again in r²SCAN at the lower cutoff and with no new search, 55 formation energies moved by 0.13 eV, and 39 levels by 0.12 (root mean squares; both about 9% of that gap). Those of charged added O, of two holes and of two trapped electrons moved by up to 0.5. At the same structures, 16 r²SCAN levels differed in VASP by 0.04 eV, and 47 formation energies by 0.08 (root mean squares; 3 and 6% of that gap). From each method's conduction edge, 27 two-electron levels of added O, and of N, F or Cl in an O's place, lay on average 0.60 eV higher in r²SCAN than in the RPA with G₀W₀'s edge, and 0.42 higher in HSE06 (20 and 14% of G₀W₀'s gap). DD-PBE0's and HISS's differed from the RPA's by 2 and 4% of it (root mean squares).", "lab_check": "No energy or level of this defect in an amorphous film was compared with a measurement, so those and their trends with composition are unchecked. In crystals, the enthalpies of making Zn₃N₂, GaN and InN from their metals' oxides and N₂, with O₂ given off, were compared with measured ones, at 298 K and with r²SCAN's harmonic modes. HSE06's were 8% too low (0.39 eV for each N; a root mean square), which misses our bar of 0.2 eV, DD-PBE0's 8%, r²SCAN's 6% and HISS's 3%. HSE06's changes between metals were off by 22% of the measured changes, within our bar of 50%. In crystalline ZnO, the (0/−1) level's depth under the conduction edge was compared with a measured optical threshold. HSE06's was 45% too shallow (0.95 eV), which misses our bar of 0.3 eV, r²SCAN's 72%, DD-PBE0's 30% and HISS's 27%, though a threshold can overstate a level's depth. There HSE06 puts most of the neutral form's hole on N, as is observed. The level's change between oxides is unchecked. HSE06's gap of amorphous InGaZnO₄ is 21% under measured ones, and DD-PBE0's and HISS's are 8 to 9% over.", "cell": {"atoms": "In18 Ga36 Zn18 O99", "side_Å": 12.88, "film's_density_g/cm³": 5.66}, "site": "cell 2, site 126 (In2Ga), an O that was chosen at random, apart from its cell's others", "that_O_in_the_perfect_film": {"its_metals_(and_how_many_O_each_has)": "Ga at 1.86 Å (4 O), In at 2.06 Å (5 O), In at 2.16 Å (6 O)", "Bader_charge_e": -1.31, "electron's_potential_energy_over_the_mean_at_O_eV": 0.03, "atoms_within_3.5_Å_of_it_xyz": "O 0.00 0.00 0.00; Ga -1.12 0.83 -1.22; In 0.47 -2.00 -0.21; In 0.34 1.85 1.05; O -0.50 2.51 -0.83; O -1.60 -2.27 -0.70; O 2.31 1.83 0.03; O 2.47 -1.84 0.58; O -1.37 1.63 2.30; O -0.83 0.36 -3.03; O -2.90 0.35 -1.40; Zn 2.27 1.43 -1.85; In 3.01 0.13 1.30; O 1.82 1.32 2.55; O 2.11 -0.22 -2.77"}, "cell's_gap_eV": {"r²SCAN": 1.57, "HSE06": 2.7, "DD-PBE0": 3.76, "HISS": 3.63, "HSE06, relaxed": 2.75}, "calculated_static_permittivity_in_the_correction": 12.2, "charges": [{"charge": "+1", "starting_structures": "33, of which 1 shared their charge with a band, or had no bond to hold it", "it_is": "N bonded to an O", "bonds": ["O–N at 1.572 Å"], "its_anions": [{"atom": "O", "its_metals_(and_how_many_O_each_has)": "In at 2.17 Å (5 O), In at 2.18 Å (5 O), In at 2.59 Å (5 O)", "Bader_charge_e": -0.87}, {"atom": "N", "its_metals_(and_how_many_O_each_has)": "Ga at 1.94 Å (3 O), In at 2.12 Å (5 O), Zn at 2.28 Å (4 O)", "Bader_charge_e": -0.93}], "from_the_chosen_site_Å": 0.68, "film's_change": {"furthest_move": "O by 2.32 Å", "move_over_0.5_Å": "4 O", "bonds_broken": "2 Ga–O", "bonds_made": "1 In–O and 2 Ga–O"}, "atoms_within_3.5_Å_xyz": "O 0.00 0.03 0.79; N 0.00 -0.03 -0.79; In -0.07 -2.14 -0.61; In -0.40 2.17 0.76; In 2.16 -0.03 0.92; Ga -1.60 0.73 -1.58; O 1.65 1.96 0.12; Zn 1.51 1.26 -1.91; O 1.96 -2.17 0.33; O -1.25 2.50 -1.09; O -2.16 -2.26 -1.02; O -1.94 1.81 2.11", "its_own_atoms'_wavenumbers_cm⁻¹": [734, 635, 481, 412, 401, 234], "highest_filled_Kohn–Sham_level,_where_it's_over_the_valence_edge_and_lies_at_the_defect,_from_the_conduction_edge_eV": {"r²SCAN": -1.38, "HSE06": -2.44, "DD-PBE0": -3.48, "HISS": -3.32, "HSE06, relaxed": -2.39}, "formation_energy_eV": {"r²SCAN": 5.51, "HSE06": 5.72, "DD-PBE0": 6.23, "HISS": 6.5, "HSE06, relaxed": 5.75}, "of_which_the_images'_correction_in_r²SCAN_eV": 0.11, "to_add_for_a_free_energy_eV": {"against": "1 bar of N₂ and 0.2 bar of O₂", "100 °C": -0.05}}, {"charge": "0", "starting_structures": "6, of which 1 shared their charge with a band, or had no bond to hold it", "its_anions": [{"atom": "N", "its_metals_(and_how_many_O_each_has)": "Ga at 1.92 Å (3 O), In at 2.11 Å (4 O), In at 2.19 Å (5 O)", "Bader_charge_e": -1.14, "spin": 0.81}], "atoms_with_at_least_0.1_of_the_hole's_spin": [{"atom": "N", "its_metals_(and_how_many_O_each_has)": "Ga at 1.92 Å (3 O), In at 2.11 Å (4 O), In at 2.19 Å (5 O)", "Bader_charge_e": -1.14, "spin": 0.81, "is_the_defect's_own_atom": true}], "from_the_chosen_site_Å": 0.05, "film's_change": {"furthest_move": "O by 0.08 Å"}, "atoms_within_3.5_Å_xyz": "N 0.00 0.00 0.00; Ga -1.15 0.87 -1.28; In 0.48 -2.04 -0.26; In 0.31 1.90 1.03; O -0.51 2.55 -0.89; O -1.62 -2.28 -0.73; O 2.28 1.84 -0.01; O -1.41 1.69 2.28; O 2.49 -1.89 0.57; O -0.86 0.39 -3.08; In 2.97 0.12 1.26; O -2.93 0.38 -1.45; Zn 2.26 1.47 -1.90; O 1.82 1.36 2.51; O 2.09 -0.20 -2.80", "formation_energy_eV": {"r²SCAN": 4.58, "HSE06": 4.65, "DD-PBE0": 4.66, "HISS": 4.74, "HSE06, relaxed": 4.65}}, {"charge": "−1", "starting_structures": "25", "it_is": "a nitride ion", "its_anions": [{"atom": "N", "its_metals_(and_how_many_O_each_has)": "Ga at 1.89 Å (3 O), In at 2.04 Å (4 O), In at 2.14 Å (5 O)", "Bader_charge_e": -1.59}], "from_the_chosen_site_Å": 0.28, "film's_change": {"furthest_move": "O by 0.27 Å"}, "atoms_within_3.5_Å_xyz": "N 0.00 0.00 0.00; Ga -1.28 0.74 -1.17; In 0.14 -2.03 -0.17; In 0.03 1.86 1.05; O -0.82 2.51 -0.84; In 2.51 0.04 1.25; O 2.06 1.90 0.07; Zn 1.91 1.35 -1.76; O -1.93 -2.35 -0.71; O 2.24 -2.10 0.68; O -1.11 0.32 -3.03; O 1.51 1.33 2.58; O -1.70 1.71 2.32; O 1.82 -0.23 -2.80; O -3.13 0.33 -1.37", "its_own_atoms'_wavenumbers_cm⁻¹": [755, 536, 215], "highest_filled_Kohn–Sham_level,_where_it's_over_the_valence_edge_and_lies_at_the_defect,_from_the_conduction_edge_eV": {"r²SCAN": -0.68, "HSE06": -1.56, "DD-PBE0": -2.57, "HISS": -2.32, "HSE06, relaxed": -1.69}, "formation_energy_eV": {"r²SCAN": 4.13, "HSE06": 3.93, "DD-PBE0": 3.53, "HISS": 3.79, "HSE06, relaxed": 3.85}, "of_which_the_images'_correction_in_r²SCAN_eV": 0.13, "to_add_for_a_free_energy_eV": {"against": "1 bar of N₂ and 0.2 bar of O₂", "100 °C": -0.06}}], "between_the_charges'_forms_in_r²SCAN_Å": {"+1 and 0": 0.7, "+1 and −1": 0.4, "0 and −1": 0.3}, "levels_from_the_conduction_edge_eV": {"(+1/−1)": {"r²SCAN": -0.69, "HSE06": -0.89, "DD-PBE0": -1.35, "HISS": -1.35, "HSE06, relaxed": -0.95}, "(+1/0)": {"r²SCAN": -0.92, "HSE06": -1.06, "DD-PBE0": -1.57, "HISS": -1.75, "HSE06, relaxed": -1.1}, "(0/−1)": {"r²SCAN": -0.46, "HSE06": -0.72, "DD-PBE0": -1.13, "HISS": -0.95, "HSE06, relaxed": -0.79}}, "those_levels_over_the_valence_edge_eV": {"(+1/−1)": {"r²SCAN": 0.88, "HSE06": 1.81, "DD-PBE0": 2.41, "HISS": 2.28, "HSE06, relaxed": 1.81}, "(+1/0)": {"r²SCAN": 0.64, "HSE06": 1.64, "DD-PBE0": 2.2, "HISS": 1.88, "HSE06, relaxed": 1.65}, "(0/−1)": {"r²SCAN": 1.11, "HSE06": 1.98, "DD-PBE0": 2.63, "HISS": 2.68, "HSE06, relaxed": 1.96}}, "correlation_energy_U,_the_second_electron's_level_less_the_first's_eV": {"r²SCAN": 0.47, "HSE06": 0.34, "DD-PBE0": 0.43, "HISS": 0.8, "HSE06, relaxed": 0.31}, "stablest_of_these_charges_at_the_conduction_edge,_before_any_hop": {"r²SCAN": "−1", "HSE06": "−1", "DD-PBE0": "−1", "HISS": "−1", "HSE06, relaxed": "−1"}, "those_methods_agree_on_it": true, "note_on_the_runs": "A run of rough relaxations has up to four, with the time of all and the steps of the longest.", "run_times": ["rough r²SCAN relaxations of a search, in our DFT code, 31 runs (171 atoms): 69 to 2,802 s each on 4 vCPUs (AMD EPYC, Intel Xeon).", "relaxations with a learned potential, and not DFT, 2 runs (171 atoms): 3 to 8 s each on one shared H100.", "r²SCAN relaxation and single point, in our DFT code, 4 runs (171 atoms): 148 to 507 s each on 8 vCPUs (AMD EPYC, Intel Xeon).", "single points in HSE06, DD-PBE0, HISS, with the search for lower states, in our DFT code, 3 runs (171 atoms): 42 to 110 s each on one H100.", "HSE06 relaxation and single point, in our DFT code, 3 runs (171 atoms): 29 to 51 s each on one H100.", "r²SCAN force constants by finite differences, in our DFT code, 3 runs (171 atoms): 229 to 352 s each on 8 vCPUs (AMD EPYC).", "the molecule N₂ in each method, with its modes, in our DFT code (2 atoms): 206 s on 8 vCPUs (AMD EPYC).", "the molecule O₂ in each method, in our DFT code (2 atoms): 88 s on one H200.", "rough r²SCAN relaxations of a search, in our DFT code (171 atoms): 62 s on 8 vCPUs (AMD EPYC).", "r²SCAN relaxation and single point, in our DFT code (171 atoms): 14 s on one H200.", "single points in HSE06, DD-PBE0, HISS, with the search for lower states, in our DFT code (171 atoms): 55 s on one H200.", "HSE06 relaxation and single point, in our DFT code (171 atoms): 23 s on one H200.", "single points in r²SCAN, HSE06, DD-PBE0, HISS, with the search for lower states, in our DFT code (171 atoms): 134 s on one H200.", "single points in HSE06, with the search for lower states, in our DFT code (171 atoms): 43 s on one H200."]}